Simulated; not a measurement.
{"formula": "NaAgSbBr6", "space_group": "P312", "property": "Bader charges", "method": {"name": "r²SCAN+rVV10, with Bader's analysis of the density", "program": "our DFT code", "known_error": "In our tests on over 100 crystals, our DFT code's and VASP's mean charges of an element differed by 0.01 e in the median, and by about 0.3 e at most, in perchlorates, where our DFT code's match a calculation with all the electrons."}, "notes": ["A Bader charge is not an oxidation state: in a salt it's usually smaller, and in an alloy it also counts how the atoms share the space.", "Our own script averages the atoms' charges, and gives any maximum of the density on a bond between two like atoms of a non-metal or metalloid to those atoms.", "Electrons between the atoms, as in an electride, count as an atom's unless the density has a maximum there.", "The values leave out spin–orbit coupling.", "The remaining notes are on the crystal's structure and ground state.", "Without a U, r²SCAN+rVV10 can turn an insulating oxide or halide with moments into a metal.", "r²SCAN+rVV10 can give a metal moments that are too large, or that the real one lacks, and can choose the wrong order."], "caution": "The crystal's structure or ground state is in some doubt; see the notes after the results.", "structure": {"cell": {"a": 7.009, "c": 6.382}, "sites": [["Na", "1a", 0, 0, 0], ["Ag", "1d", "1/3", "2/3", 0.5], ["Sb", "1f", "2/3", "1/3", 0.5], ["Br", "6l", 0.358, 0.013, 0.7459]], "relaxed_in": "r²SCAN+rVV10", "starting_structure": "a calculated one from the Alexandria database"}, "values": {"mean_charges_e": {"Na": 0.88, "Ag": 0.55, "Sb": 1.59, "Br": -0.5}, "mean_basin_volumes_Å3": {"Na": 9.8, "Ag": 19.4, "Sb": 18.0, "Br": 37.1}}, "ground_state": {"method": "r²SCAN+rVV10", "program": "our DFT code", "energy_above_hull_meV_per_atom": 53, "magnetic_order": "ferromagnetic", "kind_of_order_is_decided_in_this_method": false}, "notes_on_the_results": {"notes": ["The remaining notes are on the crystal's structure and ground state.", "The magnetic order is undecided, since no order with opposed spins was tried."]}, "run_times": {"this_property": ["Our DFT code, r²SCAN+rVV10 single point with Bader charges (9 atoms, 392 k-points, spin-polarised): 45 s on 16 vCPUs (Intel Xeon)."]}}